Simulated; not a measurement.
{"material": "amorphous SiO₂/largely crystalline HfO₂ with an oxide layer of 50% Sm and 50% V", "family": "dipole layers between amorphous silica and largely crystalline hafnia", "design": {"dopant": "Sm", "codopant": "V", "share": 50}, "added_cations_1e14_per_cm2": {"Sm": 3.63, "V": 3.63}, "method": "Learned potentials made this structure. NEP89 quenched the two films, and PET-MAD relaxed them, and then, with every mass set to 25 u, melted the middle of the stack at 5000 K, held it at 3200 K for 4.5 ps, cooled it to 1400 K in 9 ps and then to 100 K, and relaxed it. r²SCAN in our DFT code at 500 eV (PAW, Γ point, dipole correction) then relaxed it for up to 12 steps, towards 0.12 eV/Å. Atoms tagged 0 stayed where the potentials put them, and those tagged 2 moved as one body. The undoped stacks' and crystalline oxides' values were calculated beforehand in our DFT code, with the same PAW files. A threshold shift is the vacuum step of a blank, which is the same stack with a layer of HfO₂, less this stack's. The learned potential is poor for open 4f shells, so it melted Y in place of Sm, and only the DFT relaxation tells the two apart. There Sm is trivalent, with its 4f electrons held in the core, so their levels are left out of the gap.", "check_against_measurements": "This method missed its check: for six elements, differences between mean shifts were 0.32 V off, where 0.25 was allowed and predicting no change gives 0.44. That supports a large change's direction, and not its size. The other quantities are unchecked. No measured shift was compared for Sm. No measured shift was compared for V.", "limits": "There is no silicon channel, gate metal or fixed charge, and the layer was put at the interface by hand. The potentials have no explicit long-range electrostatics. PET-MAD's energies favour large dipoles more than r²SCAN's do, so it probably exaggerates differences between layers. The slab's free faces can set its gap. The melt's height is fixed by an assumed volume for each oxide, which the added thickness mostly repeats.", "note": "This is one small glass. Its step scatters from glass to glass by 0.6 to 1.2 V, depending on the layer, so only the mean of many is a prediction. A state's shares are as our DFT code divides it among the atoms, and another division would give other shares.", "caution": "Some of these results are doubtful; see the notes after them.", "zero_of_the_shifts": "The blank only adds HfO₂ to HfO₂, which should shift nothing, yet its vacuum step lies 0.26 ± 0.05 V from that of the stack with no layer, for an unknown cause. So the zero of these shifts is unsure by about that much, and those from the blank were mostly more negative than the measured ones. This layer's mean shift is negative from the blank and positive from the stack with no layer, so the calculation doesn't show which way it moves a threshold.", "threshold_shift_of_all_cells_V": {"mean": -0.241, "standard_error": 0.066, "cells": 127, "mean_from_the_stack_with_no_layer": 0.026}, "r2SCAN": {"vacuum_step_hafnia_less_silica_eV": -1.903, "slab_gap_eV": 1.884, "highest_filled_state_shares": {"O": 0.95, "Si": 0.0, "Hf": 0.03, "V": 0.01, "Sm": 0.01}, "lowest_empty_state_shares": {"O": 0.24, "Si": 0.0, "Hf": 0.03, "V": 0.73, "Sm": 0.0}, "threshold_shift_V": 0.613, "largest_force_left_eV_per_angstrom": 0.125, "dopants": {"Sm": {"effective_coordination_number": 4.78, "oxygen_bond_angstrom": 2.317, "share_of_its_oxygens_on_Si": 0.15, "share_of_its_oxygens_on_Hf": 0.5}, "V": {"effective_coordination_number": 4.19, "oxygen_bond_angstrom": 1.751, "share_of_its_oxygens_on_Si": 0.0, "share_of_its_oxygens_on_Hf": 0.59}}, "Si_O_Si_bridges": 47, "oxygens_on_one_Si": 2, "O_O_bonds": 0}, "structure_from_the_learned_potentials": {"cell_angstrom": [10.5, 10.5, 30.0], "elements": "O Si O Si O O O Si Si Si Si O O O O O O O Si O O O O O O O O Si Si O O O Si Si Si Si O O O O O Si O Si Si O O Si O O O Si Si Si O O Si O O O O O O O O O O Si Si O O Si O O O Hf Hf O O O O Hf Hf O O Hf O O O Hf Hf O Hf O O O O O O Hf Hf Hf O Hf Hf O O O O O O O O O Hf Hf Hf O O O O Hf Hf O O O Hf O O Hf O Hf Hf O Hf O O O O Hf O O O O O V Sm O O O O V O O V O O Sm V Sm O O O Sm O O O O", "tags": "000111001000100001110011001000101100001100001110000111111100111110111110122111221122221221111121112222111211111111122221222222111121212122122222111111111111111111111111", "positions_angstrom": [[5.39, 8.342, 5.973], [2.246, 3.444, 6.057], [2.34, 6.485, 8.041], [2.328, 8.949, 11.69], [9.161, 5.271, 10.811], [6.129, 9.358, 12.764], [1.194, 2.421, 5.339], [0.856, 8.887, 6.556], [7.832, 4.623, 10.201], [4.861, 2.137, 6.672], [2.404, 6.354, 6.412], [0.125, 1.775, 7.665], [9.741, 9.35, 10.409], [1.341, 10.381, 6.118], [5.27, 7.155, 8.289], [6.27, 3.005, 6.684], [5.158, 4.375, 8.532], [3.124, 3.843, 10.016], [1.652, 1.31, 11.31], [7.686, 5.769, 13.763], [3.773, 2.955, 5.765], [7.704, 4.504, 8.567], [8.712, 9.949, 12.764], [5.507, 6.771, 12.801], [3.962, 6.274, 6.043], [1.108, 8.76, 8.153], [2.349, 8.056, 10.332], [6.443, 4.4, 7.536], [5.823, 9.786, 6.587], [7.312, 9.922, 5.998], [7.39, 10.413, 10.557], [1.628, 7.661, 5.817], [6.582, 5.566, 12.626], [6.42, 2.736, 11.744], [0.986, 2.712, 8.644], [5.941, 8.342, 9.144], [6.418, 5.698, 6.544], [5.719, 9.681, 8.216], [2.622, 0.022, 11.387], [0.837, 8.9, 12.393], [4.353, 1.982, 8.223], [0.433, 1.247, 6.161], [5.031, 0.62, 6.113], [8.786, 10.09, 6.551], [10.102, 9.868, 11.917], [5.236, 8.346, 10.581], [3.559, 8.456, 12.6], [1.553, 7.498, 9.055], [9.752, 8.802, 6.288], [9.444, 0.815, 5.699], [1.853, 4.984, 5.722], [2.587, 4.083, 11.548], [0.147, 5.198, 10.26], [5.113, 8.209, 12.202], [0.195, 0.881, 11.883], [3.605, 4.757, 12.522], [7.234, 10.389, 12.19], [5.218, 2.561, 10.665], [0.121, 3.906, 9.292], [8.699, 10.322, 8.166], [7.567, 8.19, 9.268], [6.742, 5.55, 10.981], [6.084, 3.937, 12.848], [0.304, 6.619, 9.529], [1.546, 1.705, 9.758], [2.088, 3.343, 7.656], [1.244, 4.982, 11.406], [8.383, 9.576, 9.56], [4.443, 3.17, 9.361], [7.71, 3.135, 10.854], [6.721, 1.384, 12.575], [5.295, 6.881, 6.687], [2.341, 6.41, 16.959], [7.722, 0.525, 24.656], [7.394, 9.275, 22.843], [4.603, 5.828, 20.611], [1.995, 0.692, 19.035], [0.697, 7.459, 20.917], [10.163, 0.53, 24.606], [4.865, 9.281, 22.647], [0.263, 7.853, 17.709], [9.827, 2.195, 20.523], [1.032, 4.025, 23.132], [2.471, 4.024, 24.658], [4.912, 7.529, 24.605], [8.868, 5.775, 24.232], [8.262, 2.207, 15.497], [7.722, 4.025, 24.661], [2.145, 2.275, 22.844], [7.183, 0.626, 19.261], [7.171, 7.485, 19.126], [5.453, 2.384, 15.343], [7.218, 4.077, 19.242], [7.102, 3.937, 17.107], [2.472, 0.524, 24.658], [1.521, 3.617, 17.181], [5.996, 9.419, 19.036], [0.724, 0.605, 21.044], [7.394, 2.276, 22.845], [3.616, 5.774, 24.233], [3.617, 9.273, 24.232], [6.282, 4.026, 23.133], [5.978, 7.543, 20.918], [9.796, 5.851, 20.467], [10.057, 9.259, 20.522], [2.144, 9.275, 22.844], [6.673, 0.789, 17.186], [5.96, 4.029, 20.996], [8.715, 7.625, 20.585], [0.856, 3.852, 20.965], [8.468, 2.315, 18.771], [4.419, 8.445, 15.664], [6.008, 0.624, 21.003], [2.031, 4.686, 14.884], [4.596, 2.275, 20.595], [1.031, 0.525, 23.133], [8.868, 2.275, 24.234], [10.163, 4.03, 24.602], [10.117, 2.282, 22.648], [3.22, 5.482, 19.11], [7.723, 7.525, 24.657], [1.032, 7.525, 23.13], [8.867, 9.275, 24.232], [2.472, 7.523, 24.656], [10.116, 9.284, 22.646], [10.115, 5.784, 22.647], [4.548, 9.117, 20.487], [3.786, 8.29, 18.393], [8.593, 9.26, 18.627], [4.487, 6.902, 16.737], [2.144, 5.773, 22.843], [1.944, 7.363, 18.937], [6.281, 7.525, 23.132], [0.837, 5.514, 19.181], [6.281, 0.524, 23.131], [2.968, 0.514, 17.404], [7.394, 5.774, 22.846], [10.163, 7.53, 24.603], [3.366, 7.503, 20.732], [3.617, 2.274, 24.234], [4.867, 2.281, 22.65], [4.912, 4.029, 24.605], [4.913, 0.526, 24.604], [4.865, 5.784, 22.648], [8.416, 5.812, 18.84], [2.201, 4.163, 19.761], [10.002, 2.441, 16.977], [2.946, 2.664, 19.267], [6.51, 7.325, 17.201], [8.794, 8.18, 15.976], [8.724, 0.448, 20.6], [9.645, 9.011, 17.136], [0.46, 2.003, 18.887], [10.19, 0.113, 16.794], [6.822, 2.347, 16.313], [3.392, 4.129, 21.102], [5.894, 5.736, 19.093], [4.753, 10.002, 17.008], [1.277, 5.044, 16.319], [7.857, 5.991, 15.885], [1.264, 9.34, 19.341], [10.022, 4.955, 16.177], [5.15, 5.479, 15.573], [4.17, 4.045, 14.405], [8.757, 4.032, 20.663], [5.906, 2.342, 19.113], [2.216, 2.578, 12.144], [3.569, 0.412, 20.337]]}, "structure_after_r2SCAN": {"cell_angstrom": [10.5, 10.5, 30.0], "elements": "O Si O Si O O O Si Si Si Si O O O O O O O Si O O O O O O O O Si Si O O O Si Si Si Si O O O O O Si O Si Si O O Si O O O Si Si Si O O Si O O O O O O O O O O Si Si O O Si O O O Hf Hf O O O O Hf Hf O O Hf O O O Hf Hf O Hf O O O O O O Hf Hf Hf O Hf Hf O O O O O O O O O Hf Hf Hf O O O O Hf Hf O O O Hf O O Hf O Hf Hf O Hf O O O O Hf O O O O O V Sm O O O O V O O V O O Sm V Sm O O O Sm O O O O", "tags": "000111001000100001110011001000101100001100001110000111111100111110111110122111221122221221111121112222111211111111122221222222111121212122122222111111111111111111111111", "positions_angstrom": [[5.39, 8.342, 5.973], [2.246, 3.444, 6.057], [2.34, 6.485, 8.041], [2.344, 8.947, 11.681], [9.133, 5.267, 10.8], [6.166, 9.302, 12.768], [1.194, 2.421, 5.339], [0.856, 8.887, 6.556], [7.821, 4.59, 10.191], [4.861, 2.137, 6.672], [2.404, 6.354, 6.412], [0.125, 1.775, 7.665], [9.754, 9.351, 10.405], [1.341, 10.381, 6.118], [5.27, 7.155, 8.289], [6.27, 3.005, 6.684], [5.158, 4.375, 8.532], [3.14, 3.859, 10.025], [1.673, 1.31, 11.306], [7.676, 5.634, 13.619], [3.773, 2.955, 5.765], [7.704, 4.504, 8.567], [8.735, 9.948, 12.761], [5.484, 6.727, 12.765], [3.962, 6.274, 6.043], [1.108, 8.76, 8.153], [2.357, 8.05, 10.331], [6.443, 4.4, 7.536], [5.823, 9.786, 6.587], [7.312, 9.922, 5.998], [7.401, 10.396, 10.558], [1.628, 7.661, 5.817], [6.5, 5.483, 12.562], [6.422, 2.671, 11.696], [0.986, 2.712, 8.644], [5.941, 8.342, 9.144], [6.418, 5.698, 6.544], [5.719, 9.681, 8.216], [2.64, 0.021, 11.377], [0.857, 8.904, 12.392], [4.353, 1.982, 8.223], [0.433, 1.247, 6.161], [5.031, 0.62, 6.113], [8.786, 10.09, 6.551], [10.121, 9.864, 11.909], [5.243, 8.34, 10.582], [3.576, 8.469, 12.596], [1.553, 7.498, 9.055], [9.752, 8.802, 6.288], [9.444, 0.815, 5.699], [1.853, 4.984, 5.722], [2.577, 4.096, 11.542], [0.126, 5.196, 10.26], [5.122, 8.18, 12.196], [0.219, 0.881, 11.887], [3.564, 4.768, 12.549], [7.25, 10.352, 12.184], [5.217, 2.508, 10.629], [0.121, 3.906, 9.292], [8.699, 10.322, 8.166], [7.57, 8.184, 9.267], [6.671, 5.469, 10.926], [6.021, 3.85, 12.798], [0.307, 6.62, 9.545], [1.56, 1.721, 9.764], [2.088, 3.343, 7.656], [1.208, 4.951, 11.418], [8.393, 9.567, 9.553], [4.442, 3.168, 9.351], [7.724, 3.095, 10.84], [6.708, 1.337, 12.557], [5.295, 6.881, 6.687], [2.262, 6.17, 16.754], [7.569, 0.242, 24.45], [7.241, 8.992, 22.636], [4.436, 5.526, 20.398], [1.87, 0.403, 18.825], [0.559, 7.196, 20.717], [10.01, 0.247, 24.399], [4.712, 8.999, 22.44], [0.175, 7.553, 17.433], [9.701, 1.916, 20.328], [0.878, 3.742, 22.925], [2.318, 3.741, 24.452], [4.759, 7.247, 24.398], [8.714, 5.493, 24.025], [8.088, 1.91, 15.229], [7.569, 3.742, 24.454], [1.991, 1.992, 22.637], [7.066, 0.337, 19.118], [7.04, 7.222, 18.975], [5.269, 1.894, 15.323], [7.084, 3.792, 19.066], [7.03, 3.582, 16.944], [2.319, 0.242, 24.451], [1.529, 3.515, 17.389], [5.904, 9.136, 18.862], [0.59, 0.319, 20.845], [7.241, 1.994, 22.638], [3.463, 5.492, 24.026], [3.464, 8.991, 24.025], [6.128, 3.744, 22.926], [5.836, 7.246, 20.725], [9.655, 5.576, 20.274], [9.91, 8.989, 20.327], [1.991, 8.992, 22.637], [6.736, 0.448, 17.026], [5.831, 3.74, 20.786], [8.576, 7.34, 20.423], [0.732, 3.596, 20.707], [8.344, 2.034, 18.634], [4.326, 8.123, 15.459], [5.866, 0.348, 20.813], [1.863, 4.177, 14.911], [4.444, 2.002, 20.381], [0.878, 0.243, 22.926], [8.715, 1.993, 24.027], [10.01, 3.748, 24.395], [9.964, 2.0, 22.441], [3.061, 5.225, 18.88], [7.569, 7.242, 24.451], [0.879, 7.243, 22.923], [8.714, 8.992, 24.026], [2.318, 7.241, 24.449], [9.963, 9.002, 22.44], [9.962, 5.501, 22.44], [4.423, 8.828, 20.273], [3.67, 8.039, 18.213], [8.534, 8.962, 18.473], [4.426, 6.649, 16.612], [1.991, 5.491, 22.637], [1.807, 7.131, 18.76], [6.128, 7.243, 22.925], [0.674, 5.317, 18.96], [6.128, 0.242, 22.925], [2.74, 0.258, 17.137], [7.241, 5.492, 22.639], [10.01, 7.248, 24.396], [3.223, 7.223, 20.531], [3.464, 1.992, 24.027], [4.713, 1.998, 22.443], [4.759, 3.747, 24.398], [4.76, 0.244, 24.397], [4.712, 5.501, 22.442], [8.268, 5.536, 18.648], [2.016, 3.884, 19.422], [9.9, 2.152, 16.737], [2.814, 2.314, 19.102], [6.404, 7.127, 17.057], [8.654, 7.976, 15.797], [8.59, 0.17, 20.446], [9.551, 8.747, 16.948], [0.324, 1.681, 18.694], [10.096, -0.165, 16.573], [6.732, 1.993, 16.172], [3.26, 3.841, 20.817], [5.732, 5.456, 18.868], [4.64, 9.843, 16.692], [1.199, 4.795, 16.296], [7.766, 5.713, 15.791], [1.088, 9.063, 19.121], [9.958, 4.606, 16.123], [5.127, 5.181, 15.502], [4.062, 3.698, 14.352], [8.628, 3.761, 20.477], [5.759, 2.036, 18.882], [2.26, 2.57, 12.148], [3.447, 0.099, 20.105]]}, "notes_on_the_results": {"known_limit": "Where our DFT code holds a lanthanide's 4f shell in the core, it uses pslibrary's PAW files with an added f projector. That projector was set by agreement with VASP, so a repeat in VASP isn't wholly independent. "}, "run_times": ["melt and quench of 2 cells with the learned potential PET-MAD, 64 runs (168 atoms): 2,203 to 5,305 s each on 4 vCPUs (AMD EPYC, Intel Xeon).", "r²SCAN relaxation in our DFT code, 128 runs (168 atoms): 153 to 782 s each on 16 vCPUs (AMD EPYC, Intel Xeon).", "HSE06 single point in our DFT code, 4 runs (168 atoms): 536 to 917 s each on 16 vCPUs (AMD EPYC)."]}